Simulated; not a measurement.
{"property": "adsorption energy", "adsorbate": "MeSH", "adsorbate_name": "methanethiol", "adsorbate_formula": "CH4S", "surface": "bare α-Al₂O₃(0001)", "series": ["Adsorption of H2S and the thiols, RSH, on bare α-Al₂O₃(0001), changing the group R", "Adsorption of MeSH on bare oxides, changing the oxide", "Adsorption of MeSH on α-Al₂O₃(0001), changing how the surface is ended"], "definition": "The energy of the slab with one adsorbate, less those of the relaxed clean slab and the free adsorbate, so that a negative one means binding. It has no zero-point, thermal or spin–orbit term.", "method": "Plane-wave PAW DFT, with a dipole correction and Gaussian smearing of 0.01 eV, extrapolated to none. r²SCAN+rVV10 relaxed the slabs at a cutoff of 570 eV with the Γ point. rev-vdW-DF2, RPBE-D3, HSE06-D3 and ωB97M-V are self-consistent single points on those structures, at 510 eV (570 for ωB97M-V). D3 is the dftd3 library's, with zero damping for RPBE and Becke–Johnson damping for HSE06. The free adsorbate is in a box, at Γ. The DFT code's cutoffs are the middle of a smooth edge, and its single points have its search for lower electronic states. The slab's runs have no spin, and that with the adsorbate was tested for a magnetic state.", "slab": "The slab was cut from the bulk crystal, with 4 Al–O₃–Al layers, of which the lowest is held. Its back is bare and relaxed. Its cell has 56 Al and 84 O, and one adsorbate on one side, which is 0.73 per nm².", "search": "The learned potential PET-MAD with D3 proposed poses from 80 starts and 48 further moves. DFT took a few steps in 10 trials, and went on to relax 4. The search was for the whole molecule, and didn't look for its reactions, whose products may lie much lower. Starts were put in contact, so a barrier may lie between the gas and a structure here.", "known_errors": "Against 25 measured energies of small molecules on bare MgO, TiO₂ and ZnO, r²SCAN+rVV10 passed our check. It missed them by 0.12 eV on average (20% of their mean), always binding too strongly, and changes between like cases by 0.08 eV (23%). The other methods' errors in the energies were 9% in rev-vdW-DF2, 17% in RPBE-D3, 24% in HSE06-D3 and 19% in ωB97M-V. None of those adsorbates had S, so this case counts as unchecked. In 76 adsorptions of molecules on silicon and, less often, its oxide and nitride, mostly weak ones, the mean differences from our values corrected to CCSD(T) were 8% (0.05 eV) for r²SCAN+rVV10, 10% for rev-vdW-DF2, 12% for ωB97M-V, 15% for RPBE-D3 and 17% for HSE06-D3. In 70 random cases, two searches that were at least as thorough as this one differed by over 0.05 eV in five (by up to 1.2 eV, or about 50%), and in a sixth only one of them found a minimum with the molecule whole. So a lower structure is missed in a few per cent or more. In 25 cases, 1.3 to 2 times the area moved the energy by 0.02 eV on average (1%), and 0.19 at most. In 27 cases on nine crystalline faces, a slab half as thick again moved it by 0.01 eV on average (1%) and 0.08 at most, but on rutile TiO₂(110) the thickness moved it by up to 0.3 eV (12%).", "adsorption_energy_eV": {"r²SCAN+rVV10": -1.33, "rev-vdW-DF2": -1.21, "RPBE-D3": -1.23, "HSE06-D3": -1.43, "ωB97M-V": -1.28}, "agreement": "The 5 functionals agree on the sign. They span 0.22 eV, or 17% of r²SCAN+rVV10's value.", "log10_of_the_desorption_rate_per_s": {"about": "Only an estimate, which takes the binding energy for the barrier. Its prefactor of 1e15 per second is assumed, and could be off by two or three powers of ten. Each 0.1 eV of error in the energy is about another, and r²SCAN+rVV10 mostly binds too strongly, so the true rate is probably higher, and may lie outside the range. A reaction may come first.", "150 °C": {"r²SCAN+rVV10": -1, "range_over_the_functionals": [-2, 1]}, "300 °C": {"r²SCAN+rVV10": 3, "range_over_the_functionals": [2, 4]}}, "in_r²SCAN+rVV10": {"geometry": {"about": "A bond here is a distance within 0.4 Å of the sum of two covalent radii, or 0.3 Å with H.", "binding": "Its S is bonded to 1 Al of the surface.", "bonds_to_the_surface": {"adsorbate S (which had bonds to 1 C and 1 H) to surface Al (which had bonds to 3 O)": {"ang": [2.4], "bond_index_ICOBI": [0.5]}}, "height_of_its_lowest_S_over_the_outermost_Al_and_O_ang": 2.76, "its_most_changed_bonds_free_and_adsorbed_ang": {"S–C": [[1.813, 1.821]], "S–H": [[1.342, 1.349]], "C–H": [[1.088, 1.089], [1.087, 1.087], [1.088, 1.088]]}, "angles_free_and_adsorbed_deg": {"at its bonded S": [[97.0], [98.1]]}, "largest_move_in_the_slab_but_for_H_ang": {"Al": 0.28}, "shortest_distance_to_its_periodic_images_ang": 9.39}, "parts_of_the_energy_eV": {"straining_the_slab": 0.26, "straining_the_adsorbate": 0.01, "joining_the_two_in_those_shapes": -1.6}, "rVV10's_term_within_the_whole_eV": -0.21, "bader_charges_e": {"net_on_the_adsorbate's_atoms": 0.03, "at_its_closest_bonds_before_and_after": {"adsorbate S (which had bonds to 1 C and 1 H)": [0.02, -0.14], "surface Al (which had bonds to 3 O)": [2.55, 2.55]}}, "dipole_of_the_free_adsorbate_debye": 1.59, "shift_of_the_vacuum_level_on_adsorption_eV": -0.5, "vibrations": {"about": "Harmonic and unscaled. The slab is fixed but for atoms bonded to the adsorbate (unless 6.5 or more times as heavy as their partner), so some modes are partly the slab's. The zero-point change is with all of it fixed. The adsorbed list has only modes with over 12% of their kinetic energy on the adsorbate, so it may lack the Al–S stretching against the surface, in which mostly the slab's lighter atom moves. Modes against the surface are rough, and those under 100 cm⁻¹ aren't listed.", "free_per_cm": [3139, 3135, 3045, 2685, 1483, 1469, 1348, 1098, 976, 801, 710, 241], "adsorbed_per_cm": [3160, 3147, 3043, 2639, 1473, 1456, 1349, 1095, 1000, 793, 688, 627, 523, 218, 185, 149], "change_of_zero_point_energy_on_adsorption_eV": 0.06}, "structure": {"about": "In Å, from the slab's nearest atom, with z along the outward normal.", "cell_ang": [[12.576, 0.0, 0.0], [-6.288, 10.891, 0.0], [0.0, 0.0, 28.0]], "adsorbate": ["C 0.76 1.77 2.57", "S -0.23 0.25 2.37", "H 0.46 2.27 3.48", "H 1.79 1.43 2.66", "H 0.66 2.39 1.68", "H -1.42 0.83 2.14"], "nearest_atoms_of_the_slab": ["Al 0.00 0.00 0.00", "O -0.26 1.64 -0.46", "O 2.29 2.05 -0.41", "O 0.68 4.08 -0.41", "O -2.90 0.97 -0.40", "O -1.28 -1.04 -0.44", "Al 0.90 2.58 -1.58", "O 1.55 -0.57 -0.43", "Al -0.90 4.68 -0.37", "Al 3.60 3.12 -0.36", "Al -1.78 2.06 -1.29", "O -2.19 3.59 -0.42"]}}, "orbital_levels_from_the_vacuum_eV": {"about": "A thin slab's edges differ from a thick crystal's, and may be those of either face. An empty level within 1.2 eV of the vacuum is left out.", "r²SCAN+rVV10": {"clean_slab_over_the_whole_zone": {"highest_filled": -6.63, "lowest_empty": -1.29}, "free_adsorbate": {"highest_filled": -5.79}, "with_the_adsorbate_on_the_mesh": {"highest_filled": -6.11, "shares_of_those_on_the_adsorbate": [0.0]}}, "HSE06": {"clean_slab_over_the_whole_zone": {"highest_filled": -7.37}, "free_adsorbate": {"highest_filled": -6.43}, "with_the_adsorbate_on_the_mesh": {"highest_filled": -6.85, "shares_of_those_on_the_adsorbate": [0.0]}}}, "runs_below": "They are those on the slab with its adsorbate, and any that ran out of memory. The references' had like inputs, and are left out with their warnings. The first steps were stopped after six on purpose, which the DFT code can call a failure.", "run_times": ["search for poses with the learned potential PET-MAD-S 1.6.0 and D3 (146 atoms): 2,347 s on 16 vCPUs (AMD EPYC).", "r²SCAN+rVV10 first steps from several poses in the DFT code, 3 runs (146 atoms): 175 to 414 s each on 8 vCPUs (AMD EPYC).", "r²SCAN+rVV10 relaxation, 4 runs (146 atoms): 49 to 159 s each on 8 vCPUs (AMD EPYC).", "r²SCAN+rVV10 forces at displaced structures, for vibrations, in the DFT code (146 atoms): 1,189 s on 8 vCPUs (AMD EPYC).", "r²SCAN+rVV10 single point, 2 runs (146 atoms): 126 to 228 s each on 8 vCPUs (AMD EPYC).", "rev-vdW-DF2 and RPBE single points (146 atoms): 55 s on 8 vCPUs (AMD EPYC).", "HSE06 single point (146 atoms): 13 s on one H200.", "ωB97M-V single point (146 atoms): 21 s on one H200."]}